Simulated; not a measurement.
{"formula": "PdSeO4", "space_group": "C2/c", "property": "quasiparticle band gap", "method": {"name": "G₀W₀ from r²SCAN, without phonons or spin–orbit coupling, but for the values that name the coupling", "program": "dft", "known_error": "In our tests on nine compounds of Fe, Co, Ni, Ru or Pt without moments, whose gaps are under 3 eV, G₀W₀ from r²SCAN missed the measured gap by 0.25 eV on average, and was usually too wide."}, "notes": ["For the gap with spin–orbit coupling, each band edge is moved as the coupling moves it in r²SCAN.", "Excitons absorb light below this gap: by some tens of meV in a covalent semiconductor, by up to several tenths of an eV in an oxide, and by 1 to 4 eV where molecular ions or separate groups, such as NO₂⁻ or VO₄³⁻, hold them.", "The DFT code gives the quasiparticle levels, and our own scripts extrapolate them in plane waves and k-points and interpolate them onto a denser mesh of k-points.", "Coordinates of k are in the reciprocal axes of the conventional cell."], "caution": "Some of these results are doubtful; see the notes after them.", "values": {"band_gap_eV": 3.48, "gap_type": "indirect", "valence_top_at": "zone-boundary point k = (1, 0, 0)", "conduction_bottom_at": "near k = (0.88, 0, −0.39)", "least_direct_gap_eV": 3.6, "least_direct_gap_at": "near k = (0.9, 0, −0.28)", "numerical_error_eV": 0.06, "quasiparticle_weight_at_valence_top": 0.71, "quasiparticle_weight_at_conduction_bottom": 0.73, "gap_between_the_same_states_in_r²SCAN_eV": 1.69, "gap_between_the_same_states_with_bare_exchange_eV": 12.4, "band_gap_with_spin_orbit_eV": 3.41, "valence_top_with_spin_orbit_at": "Γ", "least_direct_gap_with_spin_orbit_eV": 3.56}, "structure": {"cell": {"a": 7.961, "b": 5.883, "c": 7.925, "beta": 96.81}, "sites": [["Pd", "4c", 0.25, 0.25, 0], ["Se", "4e", 0, 0.0712, 0.25], ["O", "8f", 0.0186, 0.2311, 0.0799], ["O", "8f", 0.1766, 0.0809, 0.7827]], "relaxed_in": "r²SCAN", "starting_structure": "a calculated one from the Materials Project"}, "ground_state": {"method": "r²SCAN", "program": "dft", "energy_above_hull_meV_per_atom": 77, "band_gap_eV": 1.68, "magnetic_order": "none"}, "notes_on_the_results": {"notes": ["In r²SCAN the valence-band top is at Γ, where G₀W₀'s band is too near its own top to tell which is higher.", "On 48 k-points, with the screening and the empty bands cut off at 100 eV, G₀W₀'s gap is an unconverged 3.45 eV. Extrapolating the mesh, from 24 and 48 points, changes that by −0.02 eV. Extrapolating the basis, by runs with harder PAW files and cutoffs of up to 260 eV on a coarser mesh, and by a remainder that is fitted to higher cutoffs in small cells, changes it by +0.04 eV. An edge lies between the mesh's points, where the correction is interpolated. The numerical error is about ±0.06 eV, mostly from the basis.", "G₀W₀ more than doubles r²SCAN's gap, so it depends more than usual on that start. In our tests on 14 such crystals, a start from HSE06 gave 0.1 to 1.3 eV more, with a median of 0.45.", "The remaining notes are on the crystal's structure and ground state.", "Learned potentials relaxed some other structures of this formula and put them higher, and DFT didn't calculate them, so one may still be lower."]}, "run_times": {"this_property": ["G₀W₀@r²SCAN quasiparticle energies with their ground state, 4 runs (12 atoms): from 9 s (4 k-points, 476 bands, 100 eV screening cutoff) to 31 s (24 k-points, 476 bands, 100 eV screening cutoff) on 4 vCPUs (AMD EPYC), summing to 79 s.", "G₀W₀@r²SCAN quasiparticle energies with their ground state, 2 runs (12 atoms): 21 s (48 k-points, 476 bands, 100 eV screening cutoff) and 23 s (4 k-points, 1,812 bands, 260 eV screening cutoff) on 16 vCPUs (AMD EPYC).", "r²SCAN single point with band energies, 2 runs (12 atoms, 48 k-points): 6 s (bands at 3 k-points) and 8 s (bands at 20 k-points) on 4 vCPUs (AMD EPYC).", "r²SCAN+SOC single point with band energies (12 atoms, 48 k-points, with a search for the band edges over many further k-points): 10 s on 16 vCPUs (AMD EPYC).", "Together these used 21 vCPU-minutes."]}}